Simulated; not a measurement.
{"title": "Selective deposition: the packing of a layer of SiMe₃(NMe₂) [(dimethylamino)trimethylsilane] on amorphous Si₃N₄ with 4.3 F and 4.3 NH per nm²", "series": [{"series": "Selective deposition: a layer of SiMe₃(NMe₂) [(dimethylamino)trimethylsilane] on each surface", "what_changes": "the surface"}, {"series": "Selective deposition: a layer of each inhibitor on amorphous Si₃N₄ with 4.3 F and 4.3 NH per nm²", "what_changes": "the inhibitor"}], "layer": "a layer of SiC₃H₉ and C₂H₆N from SiMe₃(NMe₂), held by Si–N bonds, in which each molecule has opened one of the face's own bonds", "equation": "SiMe₃(NMe₂) → SiC₃H₉* + C₂H₆N*", "notation": "A star marks what is bound to the surface. The bonds to the face that are named or listed are only those of each molecule's largest fragment.", "method": {"slab": "The slab was cut from a glass that learned NEP potentials quenched from the melt, and that r²SCAN+rVV10 relaxed to zero stress. Its lower part is held, and the cut bonds there are capped with H. The learned PET-MAD-S 1.6 annealed both the glass and the slab's top, and r²SCAN+rVV10 then chose among several forms. For this record DFT relaxed all but the 39 held atoms of the slab's 95 (Si₃₁N₄₁H₁₈F₅), in a periodic cell of 10.73 by 10.87 Å at 87° (1.16 nm²) that is 25 Å high.", "dft": "Plane-wave PAW DFT, with a cutoff of 570 eV (around which the plane waves fade out), the Γ point alone, Gaussian smearing of 0.01 eV and a dipole correction. Each gas is one molecule in a box, at the same cutoff. Structures were converged on r²SCAN+rVV10's own forces, nearly always to 0.04 eV/Å, and to 0.1 unless a doubt says otherwise, by our optimiser, in which a learned potential only chooses the next point. Each energy is then a single point with a search for lower electronic states, magnetic ones included. The values in HSE06-D3(BJ), optB88-vdW, rev-vdW-DF2 and ωB97M-V are such single points on r²SCAN+rVV10's structures, and not those methods' own minima or saddles.", "form": "Its form is the product of a first reaction on the clean face: scission of its Si–NMe₂ bond. Our rule on r²SCAN+rVV10's rates picked it as the likeliest to last, of the forms that were calculated. Each molecule adds across a bond of the face's, which opens. The first takes the best of those, which may be a strained one.", "search": "Molecules were added one at a time, from 182 starts in all, which the potential PET-MAD (PET-MAD-S 1.6, learned from r²SCAN without spin), with D3(BJ) added, relaxed and ranked. In that search each took the lowest site that was left, and the earlier ones kept theirs, though DFT may have preferred other sites at each coverage. The best were also annealed from 450 K with a second learned potential. At each listed coverage DFT took a few steps from the best few of each search, and relaxed the lowest. A lower packing may exist."}, "known_errors": ["This method's transition states missed our check against measurements: r²SCAN+rVV10 put 18 of 19, mostly of small molecules on silicon and metals, lower against the gas than experiments do, and was off by 0.38 eV on average (76% of their mean size, or 3.7 decades in a rate at 250 °C), and rev-vdW-DF2 by 0.30 eV (59%). A second check judged r²SCAN+rVV10's mean errors by pass marks that we fixed beforehand. Its measurements are mostly of small molecules, and its desorptions mostly of weakly bound ones, near 200 K. The 55 free-energy barriers to desorption from metals were 22% off, mostly too high, which passes, but is no better than guessing one value for all (rev-vdW-DF2 was 30% off, mostly too low, and misses). Without Au and Ag r²SCAN+rVV10's error is 32%, which would miss. The 31 on bare oxides and graphite were 18% off, which passes (rev-vdW-DF2 was 29% off, and misses). The 20 prefactors of desorption were 1.5 decades off, mostly too high, which only just passes, but is no better than guessing one value for all. The 16 free-energy barriers to a first reaction on metals were 26% off, mostly too low, which misses (rev-vdW-DF2 was 26% off, mostly too low, and misses). The 14 free-energy barriers to a layer's decomposition on metals were 51% off, mostly too high, which misses, and is no better than guessing one value for all (rev-vdW-DF2 was 50% off, and misses). The worst was four times too high, in a perfect layer that left its fragments no free site, and 3 more layers gave no value. The 10 chances that a precursor reacts at a collision were 4.2 decades off, too high in 8, which misses, and is no better than guessing one value for all (rev-vdW-DF2 was 4.0 decades off, too high in 8, and misses). About half of those references are our estimates from the dose that saturates a face, whereas the calculation is for its best site. The 12 chances that H₂ or CH₄ reacts at a collision with a metal were 1.6 decades off, too high in 12, which passes (rev-vdW-DF2 was 1.0 decades off, too high in 10, and passes). The 43 full layers' densities were 27% off, which misses. On metals the outcome was right for 42 of 43 molecules that react on heating, and 18 of 27 that leave whole, which misses. Another 5 of its slowest cases hadn't ended. No rate was checked for a precursor of Mo, Ru or Hf, on a native oxide, or for any precursor on a layer.", "Of 30 random early layers that were searched again, twice as hard and from another seed, 28 (nine on conductors) were compared in r²SCAN+rVV10, as the other two had since been given another form. The full layer's count changed in 10 (36%), by one molecule in seven and by two in three, so its density is rough. At the same coverage the mean energy of adding moved by 0.05 eV on average (4% of its mean size), either way. The first molecule's moved by over 0.1 eV in five, and by 0.69 eV (32%) at most.", "This is one patch of 1.2 nm² of one glass, whose sites differ from each other and from other patches'. Its top has tetrahedra that share an edge, which may be unusually reactive.", "Every molecule takes one form, that of the first on the clean face, and counts only if it lies about as close to the face as that. Later reactions, such as further bonds to the face or cross-links, are left out, as are the barriers to adding each molecule. The cell holds a whole number of molecules, so the density comes in steps of 0.86 per nm². A real layer has disorder and gaps that so small a cell can't show.", "Energies are electronic ones, extrapolated to no smearing, with no zero-point, thermal or entropy terms and no spin–orbit coupling. They hold for this slab and coverage, and the slab's size wasn't varied for this case.", "These are calculated steps on ideal slabs, and no forecast of whether or where a film grows, even where the methods agree. A rule that we built on such steps called 22 of 50 published cases of selective deposition rightly (44%), where always saying “no selectivity” gets 25.", "The fluorinated Si₃N₄ slab isn't in its lowest form. The values here count from the slab as it was prepared, unless they say otherwise."], "doubts": ["Some of these results are doubtful; see the notes after them."], "coverages": {"about": "An energy of adding is the equation's, for each molecule that was added since the row before, and is negative where that is favourable. Heights are those of each molecule's top atom above the clean face's four highest heavy atoms. The hidden share and the widest opening (a circle's diameter) are of the molecules' van der Waals spheres, seen from straight above. The spacing is the mean distance to the nearest molecule's foot. Charges are Bader's, for each molecule's largest fragment. All but the energies are r²SCAN+rVV10's.", "in_order": [{"molecules": 0, "per_nm2": 0.0, "protons_on_the_face": {"N–H": 5}, "dipole_e_Å": -0.63, "levels_from_the_vacuum_eV": {"highest_filled": -6.24, "lowest_empty": -2.17}}, {"molecules": 1, "per_nm2": 0.9, "is": "the full layer", "energy_of_adding_eV": {"r²SCAN+rVV10": -0.82, "rev-vdW-DF2": -0.73, "optB88-vdW": -0.99, "HSE06-D3(BJ)": -0.87, "ωB97M-V": -0.89}, "bonds_to_the_face": {"Si–N": {"for_each_molecule": 1.0, "mean_Å": 1.75}}, "heights_Å": [4.2], "spacing_Å": 10.7, "hidden_share": 0.42, "widest_opening_Å": 6.5, "charge_e": 0.82, "protons_on_the_face": {"N–H": 5}, "dipole_e_Å": -0.38, "levels_from_the_vacuum_eV": {"highest_filled": -5.54, "lowest_empty": -1.79}}, {"molecules": 2, "per_nm2": 1.7, "is": "one more than the full layer", "bonds_to_the_face": {"Si–N": {"for_each_molecule": 1.0, "mean_Å": 1.86}}, "hydrogen_bonds": {"the face's N–H to its N": {"for_each_molecule": 0.5, "mean_Å": 2.11}}, "heights_Å": [2.9, 4.3], "spacing_Å": 4.3, "hidden_share": 0.79, "widest_opening_Å": 2.9, "charge_e": 0.81, "protons_on_the_face": {"N–H": 5}, "dipole_e_Å": -0.15, "levels_from_the_vacuum_eV": {"highest_filled": -5.16, "lowest_empty": -1.97}}]}, "full_layer": {"criterion": "By our own criterion the layer is full once further molecules would each gain over 0.6 eV less than the first, on average. That includes 0.1 eV, as its first molecule lies deeper than in the separate calculation on the clean face. The rest is the least limit that we use.", "molecules": 1, "per_nm2": 0.9, "count_by_each_method_among_the_listed_coverages": {"r²SCAN+rVV10": 1, "rev-vdW-DF2": 1, "optB88-vdW": 1, "HSE06-D3(BJ)": 1, "ωB97M-V": 1}}, "values": [{"quantity": "the energy of adding the first molecule", "eV": {"r²SCAN+rVV10": -0.82, "rev-vdW-DF2": -0.73, "optB88-vdW": -0.99, "HSE06-D3(BJ)": -0.87, "ωB97M-V": -0.89}, "agreement": "The slab's 5 methods with dispersion agree on the sign, and span 0.26 eV, or 32% of r²SCAN+rVV10's value."}], "structure": {"about": "The full layer as r²SCAN+rVV10 relaxed it, in Å, without the hydrogens on carbon. The vacuum lies along +z.", "cell_in_the_plane": [[10.73, 0.0], [0.59, 10.85]], "molecules": ["Si -0.88 8.74 15.81; C -0.44 10.55 15.77; C -2.74 8.68 16.04; C -0.18 7.84 17.29; C 2.99 9.57 15.88; N 2.71 8.75 14.71; C 2.89 7.34 15.03"], "atoms_of_the_face_that_they_are_bonded_to": "Si 2.34 9.35 13.16; N -0.28 7.94 14.38"}, "notes_on_the_results": {"doubts": ["By r²SCAN+rVV10 this form wouldn't be taken up in 100 s at 100 Pa and then stay for a second, between 100 and 300 °C, so the layer may not form.", "The layer that we call full hides 42% of the face, not counting the face's own groups, and has an opening 6.5 Å wide. Molecules in another form might fill that."]}, "run_times": ["search for a layer's packing with the learned potential PET-MAD and D3(BJ), 2 runs (117 to 139 atoms): 479 to 666 s each on 32 vCPUs (AMD EPYC).", "r²SCAN+rVV10 relaxation, with the learned potential PET-MAD choosing the steps, 2 runs (95 atoms): 19 to 79 s each on 16 vCPUs (AMD EPYC).", "r²SCAN+rVV10 single point, with a search for lower electronic states, 4 runs (95 to 139 atoms): 37 to 99 s each on 16 vCPUs (AMD EPYC, Intel Xeon).", "anneals by molecular dynamics, and relaxations with a learned potential, and not DFT, 2 runs (117 to 139 atoms): 100 to 229 s each on one shared H100.", "r²SCAN+rVV10 start of a relaxation, with the learned potential PET-MAD choosing the steps, 10 runs (117 to 139 atoms): 33 to 158 s each on 16 vCPUs (AMD EPYC, Intel Xeon).", "r²SCAN+rVV10 relaxation of a molecule in the DFT code, with the learned potential PET-MAD choosing the steps (22 atoms): 67 s on 8 vCPUs (AMD EPYC).", "r²SCAN+rVV10 single point of a molecule in the DFT code, with a search for lower electronic states (22 atoms): 70 s on 8 vCPUs (AMD EPYC).", "rev-vdW-DF2 single point, with a search for lower electronic states, 4 runs (95 to 139 atoms): 30 to 91 s each on 16 vCPUs (AMD EPYC, Intel Xeon).", "optB88-vdW single point, with a search for lower electronic states, 4 runs (95 to 139 atoms): 38 to 188 s each on 16 vCPUs (Intel Xeon).", "HSE06-D3(BJ) single point, with a search for lower electronic states, 4 runs (95 to 139 atoms): 144 to 684 s each on 16 vCPUs (Intel Xeon).", "ωB97M-V single point, with a search for lower electronic states, 4 runs (95 to 139 atoms): 481 to 1,843 s each on 16 vCPUs (Intel Xeon).", "rev-vdW-DF2 single point of a molecule in the DFT code, with a search for lower electronic states (22 atoms): 32 s on 8 vCPUs (AMD EPYC).", "optB88-vdW single point of a molecule in the DFT code, with a search for lower electronic states (22 atoms): 32 s on 8 vCPUs (AMD EPYC).", "HSE06-D3(BJ) single point of a molecule in the DFT code, with a search for lower electronic states (22 atoms): 30 s on 16 vCPUs (AMD EPYC).", "ωB97M-V single point of a molecule in the DFT code, with a search for lower electronic states (22 atoms): 63 s on 16 vCPUs (AMD EPYC)."]}